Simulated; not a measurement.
{"formula": "GeSi2O6", "space_group": "C2/c", "property": "Bader charges", "method": {"name": "r²SCAN, with Bader's analysis of the density", "program": "our DFT code", "known_error": "In our tests on over 100 crystals, our DFT code's and VASP's mean charges of an element differed by 0.01 e in the median, and by about 0.3 e at most, in perchlorates, where our DFT code's match a calculation with all the electrons."}, "notes": ["Sites are numbered by element in the order of the structure's list, and are given only where an element's atoms differ by 0.05 e or more.", "A Bader charge is not an oxidation state: in a salt it's usually smaller, and in an alloy it also counts how the atoms share the space.", "Our own script averages the atoms' charges, and gives any maximum of the density on a bond between two like atoms of a non-metal or metalloid to those atoms.", "The remaining notes are on the crystal's structure and ground state.", "The gap in r²SCAN is typically 20 to 30% too narrow, by our tests."], "caution": "The crystal's structure or ground state is in some doubt; see the notes after the results.", "structure": {"cell": {"a": 10.458, "b": 10.708, "c": 5.206, "beta": 120.45}, "sites": [["Ge", "4e", 0, 0.2083, 0.25], ["Si", "8f", 0.2111, 0.4201, 0.2918], ["O", "8f", 0.1147, 0.1154, 0.5543], ["O", "8f", 0.1092, 0.2965, 0.1541], ["O", "8f", 0.1734, 0.4812, 0.5297]], "relaxed_in": "r²SCAN", "starting_structure": "a calculated one from the Alexandria database"}, "values": {"mean_charges_e": {"Ge": 2.59, "Si": 3.36, "O": -1.55}, "charges_of_unlike_sites_e": {"O1": -1.48, "O2": -1.49, "O3": -1.68}, "mean_basin_volumes_Å3": {"Ge": 7.7, "Si": 2.7, "O": 18.4}}, "ground_state": {"method": "r²SCAN", "program": "our DFT code", "energy_above_hull_meV_per_atom": 42, "magnetic_order": "none"}, "notes_on_the_results": {"notes": ["The remaining notes are on the crystal's structure and ground state.", "The crystal's relaxation moved far from the starting structure."]}, "run_times": {"this_property": ["Our DFT code, r²SCAN single point with Bader charges (18 atoms, 168 k-points): 10 s on 16 vCPUs (Intel Xeon)."]}}